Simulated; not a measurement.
{"material": "amorphous Al₄₆Hf₂₇Ti₂₇ oxide", "family": "amorphous high-κ oxides", "design": {"base": "Al", "second": "Hf", "second_percent": 27, "third": "Ti", "third_percent": 27, "fourth": null, "fourth_percent": 0, "nitrogen": 0}, "nominal_atomic_percent": {"Al": 16.61, "Hf": 9.75, "O": 63.9, "Ti": 9.75}, "method": "The learned potential PET-MAD-S 1.6 cooled 6 melts of about 100 atoms (starting temperature 4000 to 4400 K) at 87 to 96 K/ps, with its pressure corrected to DFT's, to 45% of their starting temperature, and then to 300 K in a few ps. r²SCAN+rVV10 then relaxed each glass's atoms and volume at 0 K. Springs kept the hot anions from pairing. So fast a quench leaves more disorder than a real glass has, and the composition may really crystallise or unmix. VASP then calculated the cells in r²SCAN+rVV10 at one k-point, without spin. A cell counts as relaxed if no force is over 0.15 eV/Å. A learned potential proposes how the ions follow a strain or a field, and directions in which it slides are pinned. That can leave one cell's modulus a fifth too high. The moduli are Voigt's averages, an upper bound. Neighbours are counted within 1.32 times the cation's usual distance to its three nearest anions, and their means are over the cations. The mean bond length averages each kind of bond's median. The formation energy is from the elements' crystals and molecules, whose runs had their own cutoff and k-meshes, with no correction. The electrons' responses are plain r²SCAN's. The spectrum is of independent electrons on a finer mesh, with the empty bands raised by HSE06's shift. Tauc's line is fitted where α is 30,000 to 200,000 per cm, and no gap is given where it ends well below the cells' lowest transitions. The index is at 633 nm, from ε∞ in a finite field, with that spectrum's dispersion.", "check_against_measurements": {"summary": "Against measurements on dense films and bulk glasses of oxides and oxynitrides, this method's mean error, and its root-mean-square error in a change, were: density 1% low and 5% (45 cases); Young's modulus 18% low and 21% (29 cases); index 1% high and 3% (34 cases); dielectric constant κ 3% low and 37% (76 cases); Tauc gap 13% low and 23% (31 cases, and 1 with no value). Over amorphous materials of all sorts, they were 1% high and 2% for 50 bond lengths, and 1% high and 13% for 53 coordination numbers. No formation energy or thermal conductivity was compared.", "properties": {"density": {"bar": "met", "least_change_taken_as_resolved": "12%"}, "Young's modulus": {"bar": "missed, with an error in a change of 21% (23% among films), against a bar of 11% and 64% for predicting no change", "least_change_taken_as_resolved": "26%"}, "refractive index": {"bar": "missed, with an error in a change of 4.1% among films, against a bar of 3.5% and 19% for predicting no change", "least_change_taken_as_resolved": "7%"}, "dielectric constant κ": {"bar": "missed, with an error in a change of 37% (45% among films), against a bar of 15% and 90% for predicting no change", "least_change_taken_as_resolved": "57%"}, "Tauc gap": {"bar": "missed, with an error in a change of 23%, against a bar of 9% and 39% for predicting no change", "least_change_taken_as_resolved": "26%"}, "mean bond length": {"bar": "missed, with an error in a change of 2.7% among films, against a bar of 2% and 22% for predicting no change", "least_change_taken_as_resolved": "4%"}, "mean coordination number": {"bar": "missed, with an error in a change of 13% (15% among films), against a bar of 10% and 69% for predicting no change", "least_change_taken_as_resolved": "17%"}}}, "density_g_per_cm3": {"mean": 5.379, "standard_error": 0.056, "cells": 6}, "youngs_modulus_gpa": {"mean": 142.041, "standard_error": 8.134, "cells": 6}, "refractive_index": {"mean": 2.007, "standard_error": 0.016, "cells": 4}, "static_dielectric_constant": {"mean": 16.715, "standard_error": 1.01, "cells": 4}, "tauc_gap_ev": {"mean": 4.226, "standard_error": 0.107, "cells": 4}, "mean_coordination": {"mean": 5.401, "standard_error": 0.033, "cells": 6}, "mean_bond_length_angstrom": {"mean": 1.945, "standard_error": 0.003, "cells": 6}, "formation_energy_ev_per_atom": {"mean": -3.387, "standard_error": 0.005, "cells": 6}, "reuss_lower_bound_on_youngs_modulus_gpa": 123.3, "neighbours": {"Al": {"O": {"number": 4.75, "median_distance_angstrom": 1.82}}, "Hf": {"O": {"number": 6.672, "median_distance_angstrom": 2.121}}, "O": {"Al": {"number": 1.237, "median_distance_angstrom": 1.82}, "Hf": {"number": 1.008, "median_distance_angstrom": 2.121}, "Ti": {"number": 0.807, "median_distance_angstrom": 1.917}}, "Ti": {"O": {"number": 5.254, "median_distance_angstrom": 1.917}}}, "spectrum": {"note": "Near and below the gap it includes the defect states that so fast a quench leaves.", "photon_energy_ev": [3.2, 3.7, 4.2, 4.7, 5.2, 5.7, 6.2, 6.7, 7.2], "epsilon_2": [0.0, 0.0, 0.033, 0.272, 0.981, 1.821, 2.514, 2.772, 3.047]}, "notes_on_the_results": {"remarks": ["HSE06's highest filled and lowest empty levels at Γ, which may be a defect's, lie 4.20, 4.21, 4.36, 3.99 eV apart in the cells. It puts the six levels on each side of the gap 1.27 eV further apart, on average, than r²SCAN does.", "Tauc's line is fitted to the cells' mean r²SCAN spectrum of independent electrons, raised by that much, where α is 30,000 to 200,000 cm⁻¹. α first reaches 10,000 cm⁻¹ at 4.50 eV and 100,000 cm⁻¹ at 5.20 eV.", "The cells' own indices are 1.989, 2.028, 1.971, 2.038, and those cells' mean density is 5.387 g/cm³."]}, "run_times": ["melt and quench on the learned potential PET-MAD-S 1.6 (with VASP's single points, to correct its pressure), 6 runs (97 to 102 atoms): 2,945 to 9,471 s each on 4 vCPUs (AMD EPYC, Intel Xeon).", "r²SCAN+rVV10 relaxation in VASP, 6 runs (97 to 102 atoms): 522 to 3,463 s each on 16 vCPUs (AMD EPYC, Intel Xeon).", "r²SCAN response to a field in VASP, 4 runs (97 to 102 atoms): 1,042 to 2,124 s each on 16 vCPUs (AMD EPYC, Intel Xeon).", "r²SCAN+rVV10 force constants in VASP, 4 runs (97 to 102 atoms): 422 to 1,188 s each on 16 vCPUs (AMD EPYC, Intel Xeon).", "r²SCAN+rVV10 elastic constants in VASP, 6 runs (97 to 102 atoms): 854 to 2,165 s each on 16 vCPUs (AMD EPYC, Intel Xeon).", "HSE06 levels in VASP, 4 runs (97 to 102 atoms): 171 to 273 s each on 16 vCPUs (AMD EPYC, Intel Xeon).", "r²SCAN optical spectrum in VASP, 4 runs (97 to 102 atoms): 605 to 858 s each on 16 vCPUs (AMD EPYC)."]}